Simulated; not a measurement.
{"formula": "SiO2", "space_group": "P6_222", "property": "vacancy", "of": {"defect": "Si vacancy", "charge": 0}, "method": {"name": "r²SCAN supercell, relaxed in a fixed cell", "program": "dft", "known_error": "In 25 pure metals the vacancy's energy was 0.3 eV from the measured one on average and up to 1.1 eV off, and five vacancies other than O's in compounds with a gap were 0.2 to 1.1 eV too low; no alloy or metallic compound was checked, and of magnetic compounds only two oxides, whose O vacancies were 0.3 and 0.9 eV too high."}, "notes": ["It is in a supercell of 72 atoms that repeats every 10.1 Å.", "In the compound the chemical potential of Si is at most its element's, and wherever it is lower, the vacancy costs less by as much.", "Only the neutral defect was calculated, though in a crystal with a gap a charged one may cost less.", "The remaining notes are on the crystal's structure and ground state.", "A real form can lie above another if it is made at high pressure or temperature. DFT can also misrank two forms, as r²SCAN puts rutile above anatase, and hcp Co above bcc.", "The gap in r²SCAN is typically 20 to 30% too narrow, by our tests."], "caution": "Some of these results are doubtful; see the notes after them.", "values": {"formation_energy_with_its_atom_put_in_its_element_eV": 15.51, "element_as": "Si (space group Fd-3m)", "change_of_net_moment_muB": 0.0}, "structure": {"cell": {"a": 5.06, "c": 5.54}, "sites": [["Si", "3c", 0.5, 0, 0], ["O", "6j", 0.2083, 0.4166, 0.5]], "relaxed_in": "r²SCAN", "starting_structure": "a measured one from the Crystallography Open Database"}, "ground_state": {"method": "r²SCAN", "program": "dft", "energy_above_hull_meV_per_atom": 10, "magnetic_order": "none"}, "notes_on_the_results": {"notes": ["With no atom moved, it would take 19.49 eV in a run without spin, and perhaps far less with spin.", "Relaxing moves the nearest atoms: 4 O by 0.10 Å inwards. That counts only the distance from the site, and the whole move is up to 0.81 Å. The distances that shorten by 0.4 Å or more, to under 3.6 Å, are 2 O–O from 2.65 to 1.48 Å, 4 O–Si from 3.77 to 2.75 Å, 4 O–O from 4.15 to 3.11 Å and 4 O–O from 4.04 to 3.43 Å.", "The crystal's gap in r²SCAN is 6.29 eV, and the vacancy leaves 4.0 electrons in it, about 0.4 eV above the valence band, and 2.0 electrons in it, about 0.8 eV above the valence band, and 2.0 electrons in it, about 1.2 eV above the valence band, and 4.0 empty states in it, about 5.1 eV above the valence band.", "A learned potential (PET-OMat) finds the crystal itself ready to distort, which may be its own error, so DFT started from the undistorted crystal. There was no general search for other minima, and one may be lower. Six further starting structures for DFT had a new bond or two between the vacancy's anions, or one anion moved into the empty site. Those gave no clearly lower form. Also relaxed: the same site from a starting structure with an anion in the empty site, 0.98 eV higher (its largest move is O's 2.03 Å, its shortest new contact is O–O at 1.45 Å and its highest filled level lies about 2.6 eV above the valence band); the same site from a starting structure with bonded anions, 1.19 eV higher (its largest move is O's 0.85 Å, its shortest new contact is O–O at 1.51 Å and its highest filled level lies about 1.1 eV above the valence band); the same site from a starting structure with bonded anions, 1.56 eV higher (its largest move is O's 0.84 Å, its shortest new contact is O–O at 1.52 Å and its highest filled level lies about 1.2 eV above the valence band); the same site from a starting structure with bonded anions, 3.60 eV higher.", "The remaining notes are on the crystal's structure and ground state.", "The crystal lies 10 meV per atom above another structure of this formula, a measured one (COD 9005017) in space group P3_221."]}, "run_times": {"this_property": ["The learned potential PET-OMat, relaxations of a supercell with a vacancy (71 atoms, 1 defect position): 2.0 min on 16 vCPUs (Intel Xeon).", "r²SCAN relaxation in a fixed cell, 10 runs (2×2×2 k-mesh): from 16 s (72 atoms, 6 steps) to 2.1 min (71 atoms, spin-polarised, 9 steps) on 16 vCPUs, summing to 9.6 min.", "r²SCAN single point, 17 runs: from 10 s to 68 s (both of those: 71 atoms, 2×2×2 k-mesh, spin-polarised) on 16 vCPUs, summing to 7.2 min.", "r²SCAN single point, 3 runs: from 3 s (9 atoms, 4×4×4 k-mesh) to 39 s (71 atoms, 2×2×2 k-mesh) on 4 vCPUs, summing to 47 s.", "Together these used 5.1 vCPU-hours.", "Its runs, timed or not, include those on the perfect crystal, but not any shared ones behind its element's energy."]}}